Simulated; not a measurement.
{"formula": "Tl2MoO4", "space_group": "C2", "property": "spontaneous polarisation and its reversal", "method": {"name": "r²SCAN, by the Berry phase along a path from a relaxed non-polar structure, at 0 K", "program": "The DFT code, with our own scripts for that structure, the path, the branch and the barrier", "known_error": "In our tests on 22 ferroelectric phases, the polarisation at 0 K was typically 28% from the one measured at finite temperature and usually too high, by half or more in all five with barriers under 5 meV per atom. At worst it was 6.6 times the measured one in SrBi₂Ta₂O₉ and 3.5 times in Sn₂P₂S₆, or 1.9 and 2.3 times other published values, which we took up only after seeing those misses. No measurement tests the barrier or the field."}, "notes": ["The polarisation is the change from the reference, a non-polar structure halfway to the reversed crystal, on the one branch that the Berry phase follows over 7 points of a path from there to the crystal, which are interpolated and not relaxed. It is the charge that this route carries, and one that moves other atoms, or turns whole molecules, can give another size or the opposite sign.", "The reference was relaxed with its symmetry held, and is given with its own axes, origin and order of sites.", "The reference is the top of the path. Another route could be easier.", "Of six far references that were found, DFT was given only the one that a learned potential, PET-OMat, chose after relaxing each itself. No value here is the potential's.", "References were sought only in the crystal's primitive cell. An antipolar order that needs a larger cell wasn't tried, and could lie far lower, even below the crystal.", "The tests that give the known error had no compound of Tl.", "The values leave out spin–orbit coupling.", "The remaining notes are on the crystal's structure and ground state.", "In a wide-gap oxide of Ti, V, Nb, Ta, Mo or W, the gap in r²SCAN is typically 0 to 15% below the measured edge of absorption, by our tests.", "With spin–orbit coupling a gap in r²SCAN is usually too narrow, so it needn't be nearer the real one than the gap without."], "caution": "Some of these results are doubtful; see the notes after them.", "values": {"spontaneous_polarisation_μC_per_cm2": 4.2, "switching_barrier_upper_bound_meV_per_atom": 9.2, "polar_well_depth_upper_bound_meV_per_atom": 9.2, "ideal_switching_field_upper_bound_MV_per_cm": null, "its_components_along_the_axes_μC_per_cm2": {"b": -4.2}, "quanta_between_branches_μC_per_cm2": {"b": 38.1}, "shifts_along_the_polarisation_Å": {"Tl1": 0.12, "Tl2": -0.16, "Tl3": 0.13, "Mo": -0.01, "O1": 0.12, "O2": -0.16, "O3": 0.52, "O4": -0.49}, "reference_band_gap_eV": 3.38, "reference_energy_above_the_crystal_meV_per_atom": 9.2, "reference_structure": {"space_group": "C2/m", "cell": {"a": 10.636, "b": 6.273, "c": 8.306, "beta": 91}, "sites": [["Tl", "2a", 0, 0, 0], ["Tl", "2c", 0, 0, 0.5], ["Tl", "4i", 0.3405, 0, 0.1807], ["Mo", "4i", 0.3367, 0, 0.6832], ["O", "4i", 0.1842, 0, 0.7643], ["O", "4i", 0.3271, 0, 0.4697], ["O", "8j", 0.0797, 0.2731, 0.247]]}}, "structure": {"cell": {"a": 10.454, "b": 6.498, "c": 8.046, "beta": 91.41}, "sites": [["Tl", "2a", 0, 0, 0], ["Tl", "2b", 0, 0.0422, 0.5], ["Tl", "4c", 0.164, 0.4974, 0.8183], ["Mo", "4c", 0.1609, 0.5194, 0.3075], ["O", "4c", 0.0506, 0.726, 0.3024], ["O", "4c", 0.0841, 0.3152, 0.1973], ["O", "4c", 0.1981, 0.437, 0.5125], ["O", "4c", 0.1973, 0.0928, 0.7943]], "relaxed_in": "r²SCAN", "starting_structure": "a measured one from the Crystallography Open Database"}, "ground_state": {"method": "r²SCAN", "program": "dft", "energy_above_hull_meV_per_atom": 0, "magnetic_order": "none"}, "notes_on_the_results": {"notes": ["The shifts of the crystal's sites run from the reference to the crystal, and are measured from the mean of the O atoms. The largest shift in any direction is 0.61 Å, of O.", "No switching field is given, since the polarisation, as interpolated over 4 even steps, grows only slowly along part of the path, or falls there.", "The path has a gap at every point that was calculated.", "The search went on to far references, which take a large shear, or a shift of over 1.2 Å for some atom or 0.56 Å as a root mean square. Their paths' values are printed only for comparison, since a real crystal may well not switch by so long a route.", "A far one, in space group C222_1, lies 16.7 meV per atom above the crystal. Its unrelaxed path's barrier is 16.7 meV per atom, and it carries 4.2 μC/cm²."]}, "run_times": {"this_property": ["r²SCAN relaxation, 4 runs (14 atoms): from 8 s (36 k-points, 3 steps) to 13 s (144 k-points, 2 steps) on 16 vCPUs (AMD EPYC), summing to 40 s.", "r²SCAN relaxation (14 atoms, 45 k-points, 9 steps): 28 s on 4 vCPUs (AMD EPYC).", "r²SCAN single point with band energies, 3 runs (14 atoms): from 8 s (36 k-points, bands at 73 k-points) to 11 s (45 k-points, bands at 53 k-points) on 16 vCPUs (AMD EPYC), summing to 27 s.", "r²SCAN single point with band energies, 4 runs (14 atoms): from 11 s (36 k-points, bands at 15 k-points) to 24 s (45 k-points, bands at 27 k-points) on 4 vCPUs (AMD EPYC), summing to 69 s.", "r²SCAN single point with Berry-phase polarisation, 16 runs (14 atoms, 48 k-points): 11 to 14 s each on 4 vCPUs (AMD EPYC), summing to 3.3 min.", "The learned potential PET-OMat, screening of polarisation-switching paths (14 atoms, 6 paths): 53 s on 4 vCPUs (AMD EPYC).", "Together these used 41 vCPU-minutes."]}}